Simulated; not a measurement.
{"title": "On chlorinated monoclinic HfO₂(-111), with 9.2 Cl per nm², one Hf atom takes 3 hfac in exchange for the surface's halide", "sort": "ligand exchange", "process": "A model of a step in thermal atomic layer etching. Materials and reagents are varied systematically, so this pair needn't be a known or workable etch.", "surface": "chlorinated monoclinic HfO₂(-111), with 9.2 Cl per nm². The reacting atom is one of the top Hf atoms, chosen for its bonds to Cl. As prepared it has 4 O and 3 Cl as neighbours, of which no Cl is terminal. But the starting surface here is a rebuilt form that a search found, 0.76 eV below the prepared one in r²SCAN+rVV10, in which the Hf atom has already come out onto the surface, 3.2 Å from its site, and has 5 Cl and 1 O as neighbours. Some O and Cl have also changed sites.", "notation": "Each energy is that of its equation's right side less the left, so it's negative where energy is released. What isn't in square brackets is a gas. hfac is hexafluoroacetylacetonate.", "series": [{"series": "On surfaces of HfO₂ that end in a halide, a metal atom takes 3 hfac in exchange for the surface's halide", "what_changes": "the face or the site", "here": "chlorinated monoclinic HfO₂(-111), with 9.2 Cl per nm²"}, {"series": "On chlorinated monoclinic HfO₂(-111), with 9.2 Cl per nm², one Hf atom takes 3 of an anionic ligand in exchange for the surface's halide", "what_changes": "the ligand", "here": "hfac"}, {"series": "On chlorinated monoclinic HfO₂(-111), with 9.2 Cl per nm², one Hf atom takes one hfac after another", "what_changes": "their number", "here": 3}], "method": {"slab": "The slab was cut from the bulk crystal, with 3 trilayers, of which the lowest is held. Some of the top layer's O were each exchanged for two Cl, at places that were sought with the learned potential PET-MAD and ranked in r²SCAN+rVV10. Its back has the same ending, which is held too. For this record DFT relaxed all but the 42 held atoms of the slab's 120 (Hf₃₆O₆₀Cl₂₄), in a periodic cell of 11.87 by 12.09 Å at 114° (1.31 nm²) that is 30 Å high.", "dft": "Plane-wave PAW DFT in our DFT code, with a cutoff of 570 eV (around which the plane waves fade out), the Γ point alone, Gaussian smearing of 0.02 eV and a dipole correction. Each gas is one molecule in a box, at the same cutoff. Structures were converged on r²SCAN+rVV10's own forces, to 0.03 eV/Å unless a doubt says otherwise, by our optimiser, in which a learned potential only chooses the next point. Each energy is then a single point with a search for lower electronic states, magnetic ones included. The values in HSE06-D3(BJ), rev-vdW-DF2, RPBE and ωB97M-V are such single points on r²SCAN+rVV10's structures, and not those methods' own minima or saddles. RPBE has no dispersion term, so can put a state that dispersion binds, as it does a large adsorbed molecule, far too high.", "search": "Each changed surface was searched with the potential PET-MAD-S 1.6, learned from r²SCAN without spin, with D3(BJ) added, in 288 to 528 relaxations from random starts, short hot dynamics, ligands placed anew and hops of anions. Only forms in which every ligand is whole and bonded to the reacting atom, and no other metal atom has moved by over 1.6 Å, were counted. Those counts include a deeper search, from new starts and with more moves of anions, for the starting surface, the surface with 2 hfac on its Hf atom and 2 Cl fewer, the surface with 3 hfac on its Hf atom and 3 Cl fewer and the surface without its Hf atom and 4 Cl. The prepared surface stays the start unless DFT puts another form over 0.1 eV lower. The vacancy was also searched without the limit on moves, which gained 0.1 eV at most. More starts were then made from these states' forms and their relatives' (with other ligands, or more or fewer, on this slab or a like one), and most were first relaxed and ranked with a second learned potential. Such a start led DFT to the given form of [the starting surface], [the surface with 2 hfac on its Hf atom and 2 Cl fewer] and [the surface with 3 hfac on its Hf atom and 3 Cl fewer]. This record's counts and times leave out that ranking, and the starts that weren't kept. Molecules' shapes and spins were searched with the learned potential OrbMol-v2. DFT relaxed the lowest one or few of each, and its own lowest is given. A lower form may exist."}, "known_errors": ["This sort missed our check against the temperatures at which chlorosilanes and TiCl₄ begin to etch fluoride powders, which tests only an order. Over 17 cases, the energy of an atom's whole removal from one flat face in r²SCAN+rVV10 put 28 of 38 like pairs (74%) in the measured order, where the mark was 75% and chance gives 50%. Those cases rest on seven slabs, and no other ligand or sort of surface was tested.", "A search with twice the effort and another seed led DFT to a form of one of the changed surfaces over 0.1 eV lower in 11 of 46 repeated cases (by up to 1.33 eV). Those repeats were made without any deeper search. On halides, slabs with 1.5 to 2.1 times the atoms changed 12 cases' energies by 0.076 eV on average (2.1% of their mean size), and by at most 0.22. VASP, on the same structures and where it found the same total moments, changed 26 cases' energies by 0.035 eV on average (1.3% of their mean size), and by at most 0.18. A finer k-mesh changed 24 cases' energies by 0.007 eV on average (0.2% of their mean size), and by at most 0.08.", "With two or more ligands on the atom, one search alone can miss a far lower form. ", "Molecules and crystals passed our check of the changes between like cases, against measured or tabulated enthalpies, which include the vibrations that these energies lack. r²SCAN+rVV10's mean errors, with their shares of the enthalpies' mean size, were 0.17 eV (5%) for 19 sublimations of halides, 0.10 eV (9%) for 13 gaseous dimers and adducts, 0.31 eV (33%) for 9 gas reactions that each exchange two to four F for Cl (half of it from InF₃ alone) and 0.33 eV (35%) for 4 reactions that form gaseous acetylacetonates. In the first two groups its values mostly lie above the enthalpies. On r²SCAN+rVV10's structures the four shares were 4, 8, 50 and 52% in HSE06-D3(BJ); 11, 10, 39 and 46% in rev-vdW-DF2; 43, 42, 41 and 53% in RPBE; 4, 5, 35 and 24% in ωB97M-V.", "Energies are electronic ones, extrapolated to no smearing, with no zero-point, thermal or entropy terms and no spin–orbit coupling. They hold for this slab and coverage, and the slab's size wasn't varied for this case.", "These are differences between minima. No barrier was calculated, nor any decomposition of the ligands, and each gas is the one written molecule, though some would condense or form larger ones."], "doubts": ["Its Cl are crowded, as close as about 3 Å, so taking one off also releases strain.", "Some of these results are doubtful; see the notes after them."], "values": [{"quantity": "energy to take up the last ligand from its acid", "definition": "[the surface with 2 hfac on its Hf atom and 2 Cl fewer] + Hhfac → [the surface with 3 hfac on its Hf atom and 3 Cl fewer] + HCl", "eV": {"r²SCAN+rVV10": -0.27, "HSE06-D3(BJ)": -0.01, "rev-vdW-DF2": -0.21, "RPBE": 0.05}}, {"quantity": "energy for the atom to leave with its ligands", "definition": "[the surface with 3 hfac on its Hf atom and 3 Cl fewer] → [the surface without its Hf atom and 4 Cl] + HfCl(hfac)₃", "eV": {"r²SCAN+rVV10": 2.09, "HSE06-D3(BJ)": 2.03, "rev-vdW-DF2": 1.58, "RPBE": -1.0, "ωB97M-V": 2.26}, "agreement": "The 4 methods with dispersion agree on the sign, and span 0.68 eV, or 33% of r²SCAN+rVV10's value. RPBE, without dispersion, has the opposite sign to r²SCAN+rVV10."}, {"quantity": "energy for the atom to leave as its plain halide", "definition": "[the starting surface] → [the surface without its Hf atom and 4 Cl] + HfCl₄", "eV": {"r²SCAN+rVV10": 2.27, "HSE06-D3(BJ)": 2.53, "rev-vdW-DF2": 1.85, "RPBE": 0.02, "ωB97M-V": 2.51}, "agreement": "The 4 methods with dispersion agree on the sign, and span 0.68 eV, or 30% of r²SCAN+rVV10's value."}, {"quantity": "energy of the whole removal from this site", "definition": "[the starting surface] + 3 Hhfac → [the surface without its Hf atom and 4 Cl] + HfCl(hfac)₃ + 3 HCl", "eV": {"r²SCAN+rVV10": 1.21, "HSE06-D3(BJ)": 1.76, "rev-vdW-DF2": 1.04, "ωB97M-V": 1.27}}], "notes": ["In the search for the surface with 3 hfac on its Hf atom and 3 Cl fewer, the learned potential met a form 0.21 eV below the given one, in which a ligand was no longer bonded to the reacting atom, and which DFT didn't calculate. That form was passed over, so the state may be metastable.", "With 3 hfac, the Hf atom has moved 2.6 Å from its place in the rebuilt surface, and is already partly removed.", "Around the vacancy, 1 of the surface's own O has changed site. That state's energy includes this, on which the methods can differ much."], "states": {"about": "All of these are r²SCAN+rVV10's, unless a key names another method. An atom's number is its place in the cell, and a bonded neighbour is any atom within about 1.3 times the sum of the covalent radii. A slab's gap and edges are those of the whole thin slab at its k-points, surface states and underside included, so they aren't the material's own. Where a molecule has no bound empty level, its LUMO is a state of its box. The dipole is the whole cell's, and is positive where its positive end is on top. Numbers differ from state to state. Positions are those of the reacting atom, its ligands and their bonded neighbours, or of the atoms around a vacancy, with the vacuum along +z.", "each": [{"state": "the starting surface", "formula": "Hf₃₆O₆₀Cl₂₄", "other_starts_relaxed_by_dft_lie_higher_by_eV": [0.72, 0.72, 0.75, 0.76], "bonded_neighbours_Å": {"Hf107": "O104 2.06, Cl109 2.29, Cl110 2.34, Cl120 2.50, Cl114 2.52, Cl116 2.86"}, "bonds_that_tie_it_to_the_surface_Å": {"Hf107": [2.06, 2.5, 2.52, 2.86]}, "bader_charges_e": {"Hf107": 2.5}, "gap_eV": {"r²SCAN+rVV10": 3.55, "HSE06-D3(BJ)": 4.51}, "band_edges_from_the_vacuum_eV": {"r²SCAN+rVV10": {"highest_filled": -7.9, "lowest_empty": -4.36}, "HSE06-D3(BJ)": {"highest_filled": -8.5, "lowest_empty": -4.0}}, "dipole_e_Å": -0.1, "positions_Å": "O104 6.71 9.08 15.71; Hf107 6.29 8.54 17.65; Cl109 7.94 8.76 19.23; Cl110 4.61 7.65 19.00; Cl114 7.03 6.25 16.92; Cl116 3.93 8.69 16.04; Cl120 5.54 10.93 17.63"}, {"state": "the surface with 2 hfac on its Hf atom and 2 Cl fewer", "formula": "Hf₃₆C₁₀H₂O₆₄Cl₂₂F₁₂", "other_starts_relaxed_by_dft_lie_higher_by_eV": [0.11, 0.13, 0.29, 2.21, 2.47, 2.48, 2.48], "bonded_neighbours_Å": {"Hf107": "O133 2.03, O104 2.09, O131 2.09, O119 2.21, O145 2.27, Cl112 2.59, Cl118 2.61"}, "bonds_that_tie_it_to_the_surface_Å": {"Hf107": [2.09, 2.59, 2.61]}, "ligands'_bonds_to_metal_atoms_Å": ["hfac: O119–Hf107 2.21, O131–Hf107 2.09", "hfac: O133–Hf107 2.03, O145–Hf107 2.27"], "rise_from_its_starting_place_Å": 0.27, "bader_charges_e": {"Hf107": 2.72, "O119": -1.21, "O131": -1.22, "O133": -1.22, "O145": -1.2, "sum over the ligands": -1.39}, "gap_eV": {"r²SCAN+rVV10": 2.76, "HSE06-D3(BJ)": 3.71}, "dipole_e_Å": 0.53}, {"state": "the surface with 3 hfac on its Hf atom and 3 Cl fewer", "formula": "Hf₃₆C₁₅H₃O₆₆Cl₂₁F₁₈", "other_starts_relaxed_by_dft_lie_higher_by_eV": [0.12, 0.24, 0.26, 2.52, 2.52, 2.64, 2.66], "bonded_neighbours_Å": {"Hf107": "O146 2.09, O132 2.10, O118 2.14, O130 2.15, O158 2.16, O144 2.17, Cl112 2.42"}, "bonds_that_tie_it_to_the_surface_Å": {"Hf107": [2.42]}, "ligands'_bonds_to_metal_atoms_Å": ["hfac: O118–Hf107 2.14, O130–Hf107 2.15", "hfac: O132–Hf107 2.10, O144–Hf107 2.17", "hfac: O146–Hf107 2.09, O158–Hf107 2.16"], "rise_from_its_starting_place_Å": 1.6, "bader_charges_e": {"Hf107": 2.75, "O118": -1.22, "O130": -1.21, "O132": -1.22, "O144": -1.2, "O146": -1.22, "O158": -1.21, "sum over the ligands": -2.11}, "gap_eV": {"r²SCAN+rVV10": 2.28, "HSE06-D3(BJ)": 3.2}, "band_edges_from_the_vacuum_eV": {"r²SCAN+rVV10": {"highest_filled": -6.64, "lowest_empty": -4.36}, "HSE06-D3(BJ)": {"highest_filled": -7.23, "lowest_empty": -4.02}}, "dipole_e_Å": 0.88, "positions_Å": "Hf107 6.67 6.53 19.25; Cl112 7.04 6.46 16.86; O118 4.55 6.50 19.55; C119 3.61 7.34 19.64; C120 2.26 6.72 19.99; F121 2.36 6.06 21.16; F122 1.29 7.63 20.12; F123 1.90 5.84 19.06; C124 3.73 8.71 19.46; C125 4.96 9.21 19.05; C126 5.12 10.73 18.82; F127 5.88 11.25 19.78; F128 3.94 11.35 18.82; F129 5.73 10.97 17.64; O130 6.02 8.55 18.89; H131 2.87 9.36 19.54; O132 6.50 5.92 21.25; C133 6.07 4.85 21.80; C134 6.05 4.93 23.32; F135 5.60 3.81 23.89; F136 7.28 5.17 23.79; F137 5.26 5.94 23.71; C138 5.65 3.70 21.16; C139 5.65 3.61 19.76; C140 5.21 2.26 19.15; F141 4.93 2.38 17.85; F142 4.12 1.79 19.77; F143 6.19 1.36 19.29; O144 5.99 4.49 18.94; H145 5.31 2.86 21.74; O146 8.09 7.83 20.09; C147 9.23 7.70 20.64; C148 9.78 9.01 21.19; F149 8.91 9.55 22.06; F150 9.97 9.88 20.20; F151 10.95 8.84 21.83; C152 9.96 6.53 20.73; C153 9.51 5.40 20.05; C154 10.36 4.13 20.05; F155 9.66 3.13 20.61; F156 11.50 4.28 20.74; F157 10.67 3.76 18.81; O158 8.43 5.30 19.41; H159 10.92 6.53 21.22"}, {"state": "Hhfac", "formula": "C₅H₂O₂F₆", "bonded_neighbours_Å": {"H1": "O14 1.01"}, "bader_charges_e": {"H1": 0.65, "O14": -1.16}}, {"state": "HCl", "formula": "HCl", "bonded_neighbours_Å": {"H1": "Cl2 1.28"}, "bader_charges_e": {"H1": 0.29, "Cl2": -0.29}}, {"state": "the surface without its Hf atom and 4 Cl", "formula": "Hf₃₅O₆₀Cl₂₀", "other_starts_relaxed_by_dft_lie_higher_by_eV": [0.0, 0.34, 0.34, 0.5], "bonded_neighbours_Å": {"Cl115": "Hf94 2.48, Hf101 2.60", "O104": "Hf88 1.93, Hf101 1.98", "Hf101": "O104 1.98, O98 1.98, O77 2.00, O93 2.15, O87 2.29, Cl115 2.60", "Hf94": "O99 2.06, O85 2.11, O82 2.12, O93 2.16, O73 2.22, Cl115 2.48, Cl111 2.68", "Cl108": "Hf59 2.53, Hf89 2.55", "Cl109": "Hf95 2.54, Hf100 2.62", "Hf89": "O105 2.04, O80 2.05, O85 2.20, O83 2.25, O71 2.34, Cl114 2.38, Cl108 2.55", "Hf88": "O104 1.93, O84 2.08, O92 2.14, O79 2.20, O72 2.24, O87 2.26, Cl113 2.69"}, "gap_eV": {"r²SCAN+rVV10": 3.48, "HSE06-D3(BJ)": 4.45}, "dipole_e_Å": 0.34, "positions_Å": "Hf88 2.24 9.04 14.48; Hf89 7.80 5.41 14.71; Hf94 8.46 9.37 14.71; Hf101 5.12 10.62 14.81; O104 3.85 9.27 15.52; Cl108 5.81 6.82 13.96; Cl109 3.71 5.14 16.27; Cl115 6.57 9.03 16.29"}, {"state": "HfCl(hfac)₃", "formula": "HfC₁₅H₃O₆ClF₁₈", "bonded_neighbours_Å": {"Hf1": "O43 2.12, O3 2.14, O17 2.15, O29 2.15, O15 2.17, O31 2.17, Cl2 2.36"}, "bader_charges_e": {"Hf1": 2.73, "Cl2": -0.63, "O3": -1.23, "O15": -1.2, "O17": -1.21, "O29": -1.22, "O31": -1.21, "O43": -1.21}, "homo_lumo_gap_eV": {"r²SCAN+rVV10": 3.16, "HSE06-D3(BJ)": 3.99}, "positions_Å": "Hf1 10.94 10.43 9.26; Cl2 12.20 9.15 7.73; O3 9.44 11.11 10.63; C4 8.66 10.52 11.44; C5 7.80 11.49 12.26; F6 7.06 12.24 11.43; F7 8.59 12.31 12.97; F8 6.98 10.86 13.10; C9 8.54 9.15 11.62; C10 9.30 8.26 10.87; C11 9.14 6.75 11.09; F12 8.77 6.15 9.96; F13 8.22 6.47 12.03; F14 10.31 6.23 11.49; O15 10.14 8.55 9.98; H16 7.83 8.78 12.35; O17 12.66 11.72 9.32; C18 13.73 11.77 9.99; C19 14.75 12.77 9.45; F20 14.23 14.00 9.47; F21 15.06 12.47 8.19; F22 15.88 12.78 10.17; C23 14.01 11.04 11.15; C24 13.02 10.21 11.66; C25 13.22 9.50 13.00; F26 12.32 9.94 13.89; F27 14.44 9.70 13.50; F28 13.05 8.18 12.84; O29 11.89 9.99 11.14; H30 14.94 11.16 11.66; O31 9.19 9.97 8.05; C32 8.25 10.66 7.60; C33 7.06 9.84 7.09; F34 7.46 9.01 6.12; F35 6.57 9.10 8.09; F36 6.08 10.60 6.61; C37 8.20 12.06 7.55; C38 9.32 12.77 7.94; C39 9.35 14.30 7.80; F40 8.20 14.78 7.30; F41 9.55 14.86 8.99; F42 10.34 14.67 6.99; O43 10.39 12.30 8.42; H44 7.34 12.56 7.15"}, {"state": "HfCl₄", "formula": "HfCl₄", "bonded_neighbours_Å": {"Hf1": "Cl5 2.30, Cl4 2.30, Cl2 2.30, Cl3 2.30"}, "bader_charges_e": {"Hf1": 2.39, "Cl5": -0.6}}]}, "notes_on_the_results": {"doubts": ["In the surface with 3 hfac on its Hf atom and 3 Cl fewer the ligands come within 2.7 Å of their periodic images, so its energy is that of a crowded layer."]}, "run_times": ["r²SCAN+rVV10 relaxation in our DFT code, with the learned potential PET-MAD choosing the steps, 33 runs (115 to 159 atoms): 49 to 409 s each on 16 vCPUs (AMD EPYC, AMD EPYC 9755, Intel Xeon).", "r²SCAN+rVV10 single point in our DFT code, with a search for lower electronic states, 33 runs (115 to 159 atoms): 109 to 1,447 s each on 16 vCPUs (AMD EPYC, AMD EPYC 9755, Intel Xeon).", "search for low forms with the learned potential PET-MAD and D3(BJ), 8 runs (115 to 159 atoms): 2,349 to 6,011 s each on 16 vCPUs (AMD EPYC, Intel Xeon).", "search for low forms with the learned potential PET-MAD and D3(BJ), 3 runs (115 to 120 atoms): 1,703 to 2,134 s each on 32 vCPUs (AMD EPYC, Intel Xeon).", "rev-vdW-DF2 single point in our DFT code, with a search for lower electronic states, 5 runs (115 to 159 atoms): 59 to 203 s each on 16 vCPUs (AMD EPYC, AMD EPYC 9755).", "RPBE single point in our DFT code, with a search for lower electronic states, 5 runs (115 to 159 atoms): 42 to 175 s each on 16 vCPUs (AMD EPYC, AMD EPYC 9755).", "HSE06-D3(BJ) single point in our DFT code, with a search for lower electronic states, 3 runs (120 to 159 atoms): 22 to 29 s each on one H100.", "ωB97M-V single point in our DFT code, with a search for lower electronic states, 3 runs (120 to 159 atoms): 77 to 78 s each on one H100.", "search for a molecule's low forms with the learned potential OrbMol-v2, 4 runs (2 to 44 atoms): 9 to 589 s each on 8 vCPUs (AMD EPYC, Intel Xeon).", "r²SCAN+rVV10 relaxation of a molecule in our DFT code, with the learned potential OrbMol-v2 choosing the steps, 4 runs (2 to 44 atoms): 13 to 146 s each on 16 vCPUs (AMD EPYC).", "r²SCAN+rVV10 single point of a molecule in our DFT code, with a search for lower electronic states, 2 runs (15 to 44 atoms): 29 to 176 s each on 16 vCPUs (AMD EPYC).", "rev-vdW-DF2 single point of a molecule in our DFT code, with a search for lower electronic states, 2 runs (15 to 44 atoms): 20 to 89 s each on 16 vCPUs (AMD EPYC).", "RPBE single point of a molecule in our DFT code, with a search for lower electronic states, 2 runs (15 to 44 atoms): 13 to 68 s each on 16 vCPUs (AMD EPYC).", "HSE06-D3(BJ) single point of a molecule in our DFT code, with a search for lower electronic states, 2 runs (15 to 44 atoms): 19 to 21 s each on one H200.", "ωB97M-V single point of a molecule in our DFT code, with a search for lower electronic states, 3 runs (5 to 44 atoms): 16 to 45 s each on one H200.", "r²SCAN+rVV10 single point of a molecule in our DFT code, with a search for lower electronic states, 2 runs (2 to 5 atoms): 37 to 41 s each on 8 vCPUs (AMD EPYC).", "rev-vdW-DF2 single point of a molecule in our DFT code, with a search for lower electronic states, 2 runs (2 to 5 atoms): 21 to 23 s each on 8 vCPUs (AMD EPYC).", "RPBE single point of a molecule in our DFT code, with a search for lower electronic states, 2 runs (2 to 5 atoms): 9 to 12 s each on 8 vCPUs (AMD EPYC).", "HSE06-D3(BJ) single point of a molecule in our DFT code, with a search for lower electronic states (2 atoms): 17 s on 8 vCPUs (AMD EPYC).", "ωB97M-V single point of a molecule in our DFT code, with a search for lower electronic states (2 atoms): 60 s on 8 vCPUs (AMD EPYC).", "HSE06-D3(BJ) single point in our DFT code, with a search for lower electronic states (115 atoms): 23 s on one H200.", "ωB97M-V single point in our DFT code, with a search for lower electronic states (115 atoms): 60 s on one H200.", "HSE06-D3(BJ) single point of a molecule in our DFT code, with a search for lower electronic states (5 atoms): 12 s on one H100.", "HSE06-D3(BJ) single point in our DFT code, with a search for lower electronic states (115 atoms): 547 s on 16 vCPUs (AMD EPYC).", "ωB97M-V single point in our DFT code, with a search for lower electronic states (115 atoms): 2,744 s on 16 vCPUs (AMD EPYC)."]}